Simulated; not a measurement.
{"formula": "Sr2Ti3O8", "space_group": "C2/m", "property": "point defect", "of": {"defect": "F on O's site", "site": ["O", "8j", 0.0961, 0.2176, 0.8861]}, "method": {"name": "HSE06 supercell at one k-point, with the atoms held where r²SCAN left them after a search in PBEsol, and corrected for its size", "program": "VASP 6.6.1, with our DFT code for the band gap and the permittivities, and pydefect 0.10.1 for the correction", "known_error": "Twenty donors' levels were 0.13 eV from measured ones on average, but the eight deeper than 0.1 eV were 0.3 off and the worst 1.2."}, "notes": ["Only the nearest neighbours are listed, so longer bonds may be left out.", "In such a compound of Ti, HSE06's gap may be too wide as well as too narrow, and the levels' depths err with it.", "The remaining notes are on the crystal's structure and ground state.", "In a wide-gap oxide of Ti, V, Nb, Ta, Mo or W, the gap in r²SCAN is typically 0 to 15% below the measured edge of absorption, by our tests."], "caution": "Some of these results are doubtful; see the notes after them.", "structure": {"cell": {"a": 11.724, "b": 6.137, "c": 5.12, "beta": 110.07}, "sites": [["Sr", "4i", 0.2758, 0, 0.832], ["Ti", "2a", 0, 0, 0], ["Ti", "4h", 0, 0.2652, 0.5], ["O", "4i", 0.0947, 0, 0.3994], ["O", "4i", 0.3988, 0, 0.5316], ["O", "8j", 0.0961, 0.2176, 0.8861]], "relaxed_in": "r²SCAN", "starting_structure": "a calculated one, made by putting other elements into a structure from the Materials Project or the Crystallography Open Database and relaxing it with the learned potential PET-OMat"}, "values": {"host_band_gap_eV": 4.49, "stable_charges": null, "transition_levels": [{"charges": "+1/0", "above_valence_band_eV": null, "below_conduction_band_eV": null}]}, "ground_state": {"method": "r²SCAN", "program": "our DFT code", "energy_above_hull_meV_per_atom": 46, "magnetic_order": "none"}, "notes_on_the_results": {"notes": ["Charges from +1 to −1 were calculated, in a supercell of 65 atoms whose images lie 9.5 Å apart. There, at one mean-value k-point, away from Γ, VASP relaxed ten defect structures with PBEsol, and then, with r²SCAN, the best at each charge that the defect held. A relaxation stops, often at its first step in the second functional, once it is predicted to gain under 4 meV more in the first or 8 meV in the second, and that gain is counted. One that runs out of steps may have up to 50 meV left. The size correction (after Kumagai and Oba) uses a static permittivity of 11 to 181 by axis. Of three sites it is on the one that is lowest at a charge of +1, by 0.15 and 0.16 eV in PBEsol. Its other charges were started only there, and on another site its levels may differ.", "VASP then ran HSE06 on two of the defect's structures and on the perfect cell, with the atoms held. Those are the states that were stable in r²SCAN or might become so, and the hybrid hasn't tested any other charge. The valence-band top is the perfect cell's highest level, moved by r²SCAN's step from its k-point to the true top, and the gap of 4.5 eV is HSE06's by our DFT code.", "The study in r²SCAN has these doubts. An electron traps itself beside it by 0.72 eV, and in the perfect crystal by 0.63 eV, so the defect hardly binds it, and the energy and levels at a charge of 0 aren't counted. The hybrid ran only on its structures, so a level beside a charge of 0 isn't settled here either.", "As the Fermi level rises through the gap, the defect's charge seems to go from +1 to 0. (+1/0) isn't settled, and came out 3.82 eV above the valence-band top and 0.67 eV below the conduction-band bottom. No negative state was found to be stable in the gap (but no starting structure put a second electron into the first one's distortion).", "Counting from the valence-band top, the study from r²SCAN's energies, in the same gap, has (+1/0) at 3.77 eV. That study's energy at a charge of 0 isn't plain r²SCAN's, whose self-interaction tends to spread a carrier. The trapped electron's energy is taken from its orbital, as calculated in the same structure without that carrier. Not all of that study's levels are settled.", "At a charge of +1, it has 2 Ti at 2.18 to 2.21 Å, 2 Sr at 2.39 to 2.55 Å and 2 O at 2.60 to 2.65 Å, where O had 2 Ti at 1.93 to 1.96 Å, 2 Sr at 2.42 to 2.59 Å and 2 O at 2.58 to 2.67 Å. At a charge of 0, with one unpaired electron and 82% of the atoms' spin on one Ti, it has 2 Ti at 2.19 to 2.22 Å, 2 Sr at 2.39 to 2.57 Å and 2 O at 2.59 to 2.65 Å, where O had 2 Ti at 1.93 to 1.96 Å, 2 Sr at 2.42 to 2.59 Å and 2 O at 2.58 to 2.67 Å.", "With self-interaction taken out, the study in r²SCAN traps an electron 0.72 eV from the conduction-band bottom, at a charge of 0. Methods can differ by half an eV or more on such a carrier, even on one structure.", "At a charge of −1 the extra electrons spread widely from each of the search's usual starting structures that settled in PBEsol, whose conduction band lies too low. A DX centre isn't ruled out."]}, "run_times": {"this_property": ["Our DFT code, r²SCAN single point (13 atoms, 60 k-points): 4 s on 4 vCPUs (AMD EPYC).", "Our DFT code, HSE06 single point with band energies (13 atoms, 30 k-points, bands at 10 k-points): 75 s on 16 vCPUs (AMD EPYC).", "Our DFT code, r²SCAN single point with band energies (13 atoms, 135 k-points, bands at 4 k-points): 9 s on 4 vCPUs (AMD EPYC).", "Our DFT code, r²SCAN DFPT Γ-point phonons, permittivity and Born charges with their ground state (13 atoms, 60 k-points, further k-points of its own for the field's response): 26 s on 16 vCPUs (AMD EPYC).", "Our DFT code, r²SCAN DFPT Γ-point phonons with their ground state (13 atoms, 216 k-points): 36 s on 16 vCPUs (AMD EPYC).", "pydefect, finite-size charge corrections, 16 runs: 2 to 4 s each on 4 vCPUs, summing to 43 s.", "Its runs, timed or not, include those on the perfect crystal, and the semilocal search for the defect's structures."]}}